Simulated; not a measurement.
{"material": "amorphous Zr₀.₉Sr₀.₁O₁.₉ on 4H-SiC", "family": "amorphous insulators on GaN and silicon carbide", "design": {"channel": "4H-SiC", "host": "Zr", "guest": "Sr", "share": 0.1, "nitrogen": 0}, "what": "one cell of amorphous Zr₀.₉Sr₀.₁O₁.₉", "formula": "Sr3Zr31O65", "method": "Quenched from the melt with the learned potential PET-MAD, which also gave the vibrations, and relaxed with its cell in r²SCAN (our DFT code). The gap with vibrations is from one snapshot, so its difference from the gap at rest is noisy. A gap is at Γ. It passes over one filled level for every 20 anions, and up to as many empty ones that are spread over fewer than ten atoms. The optical permittivity is from r²SCAN in VASP.", "check_against_measurements": {"summary": "Barriers for holes were compared with 18 photoemission values from three groups, mostly of simple oxides on GaN. A change of insulator within one group's values was 0.63 eV off, against 1.03 eV for predicting no change, but among the metal oxides alone it was hardly better than predicting no change. Barriers for electrons failed the same check (1.6 eV off, no better than no change), and oxynitrides, the interface's own dipole and the other properties are unchecked.", "properties": {"barrier for holes": {"bar": "missed, with an error in a change of 0.63 eV, where 0.5 was allowed and predicting no change gives 1.03", "least_change_taken_as_resolved": "0.65 eV"}}, "failed": {"barrier for electrons": "an error in a change of 1.63 eV, against a bar of 0.50 and 1.60 for predicting no change"}}, "known_limit": "Against 12 measured cases on GaN and SiC, ten of this method's conduction edges were within about 0.8 eV, as often high as low. MgO's was about 3 eV too low, and that of an oxide of Al and Ti 1.5 eV too high. So a change in the barrier for electrons between insulators was no better than predicting none.", "caveats": ["By our own rule, a cell is partly crystallised if its cations' strongest Bragg peak is over half a perfect crystal's. Glassy ones have 0.15 to 0.4 of it, and some lie between.", "The hybrid's gaps of these glasses can miss those of real films by about 2 eV either way. Silica's is 9.9 eV against a measured 8.9 (Afanas'ev and Stesmans, 2000), and MgO's barriers on GaN are 2.3 eV for holes and 0.1 for electrons, against a measured 1.2 and 2.8 (Supardan and colleagues, 2019)."], "quench_ps": 13.8, "partly_crystallised": false, "density_g_cm3": 5.325, "optical_permittivity_zz": 4.568, "gap_ev": {"r2scan": 4.154, "hse06": 5.236, "dielectric_dependent_pbe0": 5.707, "dielectric_dependent_pbe0_with_vibrations": 5.481}, "cations": {"Sr": {"anions_around": 8.0, "median_bond_angstrom": 2.648}, "Zr": {"anions_around": 6.71, "median_bond_angstrom": 2.141}}, "largest_force_left_ev_angstrom": 0.011, "structure_from_learned_potential": {"lattice_angstrom": [[10.957, 0.0, 0.0], [0.0, 10.957, 0.0], [0.0, 0.0, 10.957]], "sites_fractional": [["Sr", 0.2049, 0.7744, 0.1543], ["Zr", 0.4341, 0.5704, 0.3076], ["Sr", 0.9232, 0.119, 0.2197], ["Zr", 0.0949, 0.0674, 0.6821], ["Zr", 0.7087, 0.4205, 0.3396], ["O", 0.1014, 0.5956, 0.8143], ["O", 0.3057, 0.6916, 0.6827], ["Zr", 0.5092, 0.2394, 0.1825], ["O", 0.9262, 0.4409, 0.9738], ["O", 0.86, 0.2312, 0.024], ["O", 0.0855, 0.3179, 0.2963], ["O", 0.0151, 0.7717, 0.381], ["O", 0.0608, 0.7881, 0.9602], ["Zr", 0.2237, 0.4368, 0.8013], ["O", 0.8731, 0.2097, 0.4096], ["O", 0.5225, 0.6997, 0.7896], ["O", 0.3133, 0.9315, 0.5428], ["O", 0.1542, 0.4369, 0.0047], ["Zr", 0.3965, 0.8565, 0.7091], ["O", 0.77, 0.5007, 0.1738], ["O", 0.7604, 0.8878, 0.5661], ["O", 0.6915, 0.2543, 0.2584], ["Zr", 0.6852, 0.8897, 0.1872], ["O", 0.1293, 0.207, 0.0903], ["Zr", 0.4597, 0.6639, 0.9738], ["O", 0.3822, 0.6361, 0.1414], ["Zr", 0.929, 0.8038, 0.5577], ["Zr", 0.1665, 0.8911, 0.4189], ["O", 0.8527, 0.674, 0.9367], ["O", 0.296, 0.4585, 0.6298], ["O", 0.3924, 0.3695, 0.0794], ["O", 0.0352, 0.9677, 0.5313], ["O", 0.0976, 0.9846, 0.2609], ["O", 0.2968, 0.2753, 0.8313], ["O", 0.1113, 0.7455, 0.5963], ["Zr", 0.2333, 0.0788, 0.1826], ["Zr", 0.018, 0.5959, 0.9904], ["O", 0.276, 0.4748, 0.3378], ["O", 0.8669, 0.365, 0.6004], ["O", 0.7269, 0.8284, 0.805], ["Zr", 0.9048, 0.6413, 0.2911], ["O", 0.6413, 0.5954, 0.6232], ["O", 0.7729, 0.4528, 0.7965], ["O", 0.3208, 0.2278, 0.2544], ["Zr", 0.6434, 0.7232, 0.4826], ["Zr", 0.2203, 0.3749, 0.1792], ["Zr", 0.4622, 0.9602, 0.4301], ["O", 0.6249, 0.2025, 0.823], ["Zr", 0.4573, 0.3104, 0.9069], ["O", 0.2279, 0.9498, 0.7531], ["O", 0.6226, 0.5672, 0.9549], ["Zr", 0.004, 0.3234, 0.4592], ["O", 0.5063, 0.9726, 0.809], ["O", 0.3371, 0.7911, 0.9013], ["O", 0.3168, 0.9653, 0.3131], ["O", 0.6004, 0.046, 0.0915], ["O", 0.5645, 0.8325, 0.338], ["Zr", 0.4611, 0.5569, 0.6788], ["Zr", 0.6962, 0.1429, 0.4287], ["O", 0.8211, 0.9643, 0.0557], ["O", 0.0537, 0.364, 0.7832], ["O", 0.7487, 0.0049, 0.3131], ["O", 0.1185, 0.2085, 0.5665], ["O", 0.6216, 0.3021, 0.0304], ["O", 0.6377, 0.324, 0.4958], ["Zr", 0.7213, 0.1275, 0.9703], ["Zr", 0.9484, 0.4929, 0.6944], ["Zr", 0.2216, 0.6091, 0.5202], ["O", 0.5446, 0.8189, 0.0526], ["O", 0.7949, 0.0349, 0.8327], ["O", 0.0342, 0.1288, 0.8396], ["O", 0.6202, 0.5895, 0.3532], ["O", 0.0474, 0.6141, 0.1689], ["O", 0.7985, 0.753, 0.1985], ["O", 0.4223, 0.1529, 0.0156], ["O", 0.3838, 0.5118, 0.8693], ["O", 0.5069, 0.399, 0.2919], ["O", 0.5139, 0.1218, 0.3384], ["Zr", 0.697, 0.3135, 0.6765], ["Zr", 0.0285, 0.2743, 0.9485], ["Sr", 0.3865, 0.2958, 0.4738], ["Zr", 0.7465, 0.4392, 0.0116], ["O", 0.5299, 0.8408, 0.5834], ["O", 0.8782, 0.6634, 0.6863], ["O", 0.5239, 0.3865, 0.7226], ["O", 0.4273, 0.601, 0.4951], ["O", 0.0682, 0.4973, 0.5469], ["O", 0.8842, 0.4707, 0.374], ["Zr", 0.8778, 0.8689, 0.9052], ["Zr", 0.1451, 0.783, 0.7896], ["O", 0.2553, 0.7256, 0.3777], ["Zr", 0.7129, 0.6468, 0.7966], ["O", 0.5541, 0.0704, 0.5538], ["Zr", 0.449, 0.9679, 0.9861], ["Zr", 0.6719, 0.9924, 0.6914], ["O", 0.9893, 0.8872, 0.7498], ["O", 0.8178, 0.6931, 0.4529], ["O", 0.284, 0.9578, 0.0625], ["O", 0.7569, 0.1442, 0.6176]]}, "structure_after_r2scan": {"lattice_angstrom": [[11.227, 0.377, 0.3], [0.377, 10.843, 0.645], [0.3, 0.645, 10.64]], "sites_fractional": [["Sr", 0.1852, 0.7908, 0.1215], ["Zr", 0.4331, 0.6216, 0.2946], ["Sr", 0.9692, 0.1406, 0.2512], ["Zr", 0.0594, 0.0422, 0.6727], ["Zr", 0.7112, 0.4548, 0.3276], ["O", 0.08, 0.5757, 0.8074], ["O", 0.3045, 0.6986, 0.6685], ["Zr", 0.5115, 0.2849, 0.1815], ["O", 0.9341, 0.4161, 0.9376], ["O", 0.8527, 0.2215, 0.0289], ["O", 0.0767, 0.3464, 0.2982], ["O", 0.0397, 0.7437, 0.3811], ["O", 0.0397, 0.7548, 0.9621], ["Zr", 0.2174, 0.4222, 0.8218], ["O", 0.8529, 0.2653, 0.3938], ["O", 0.5041, 0.6904, 0.8038], ["O", 0.314, 0.9523, 0.5431], ["O", 0.1582, 0.4495, 0.0132], ["Zr", 0.3785, 0.8534, 0.7235], ["O", 0.8384, 0.4996, 0.1531], ["O", 0.7493, 0.8798, 0.5839], ["O", 0.6916, 0.3194, 0.2159], ["Zr", 0.7498, 0.8977, 0.2213], ["O", 0.122, 0.1875, 0.0774], ["Zr", 0.4311, 0.6035, 0.9848], ["O", 0.3207, 0.5949, 0.1479], ["Zr", 0.9319, 0.8054, 0.5457], ["Zr", 0.1944, 0.8999, 0.4132], ["O", 0.8488, 0.6429, 0.9127], ["O", 0.2848, 0.4621, 0.6395], ["O", 0.4245, 0.4048, 0.05], ["O", 0.0256, 0.9668, 0.5026], ["O", 0.1358, 0.9845, 0.2512], ["O", 0.3096, 0.2587, 0.8583], ["O", 0.1097, 0.7472, 0.591], ["Zr", 0.2744, 0.1064, 0.1555], ["Zr", 0.9967, 0.5652, 0.0134], ["O", 0.2616, 0.4923, 0.3695], ["O", 0.8721, 0.3534, 0.6325], ["O", 0.701, 0.8183, 0.8423], ["Zr", 0.9283, 0.6488, 0.291], ["O", 0.6332, 0.6, 0.6279], ["O", 0.7513, 0.4398, 0.8103], ["O", 0.3188, 0.2665, 0.2403], ["Zr", 0.6562, 0.7431, 0.4883], ["Zr", 0.2153, 0.4303, 0.2031], ["Zr", 0.4711, 0.9882, 0.4369], ["O", 0.6211, 0.179, 0.8163], ["Zr", 0.4696, 0.2994, 0.8937], ["O", 0.1987, 0.9335, 0.7475], ["O", 0.6188, 0.5492, 0.98], ["Zr", 0.9917, 0.3458, 0.4711], ["O", 0.488, 0.9525, 0.8236], ["O", 0.2931, 0.7455, 0.9012], ["O", 0.3454, 0.9981, 0.3074], ["O", 0.6281, 0.9799, 0.0866], ["O", 0.5911, 0.8766, 0.3437], ["Zr", 0.452, 0.5669, 0.6716], ["Zr", 0.7045, 0.1628, 0.429], ["O", 0.8537, 0.9736, 0.0626], ["O", 0.0768, 0.335, 0.7763], ["O", 0.7837, 0.0416, 0.3112], ["O", 0.083, 0.1964, 0.5572], ["O", 0.6251, 0.2788, 0.0132], ["O", 0.6434, 0.343, 0.4871], ["Zr", 0.7294, 0.1099, 0.9783], ["Zr", 0.9365, 0.4844, 0.7283], ["Zr", 0.2089, 0.5983, 0.5115], ["O", 0.4787, 0.7526, 0.0999], ["O", 0.7877, 0.0139, 0.8367], ["O", 0.0037, 0.0935, 0.8383], ["O", 0.626, 0.629, 0.3405], ["O", 0.0696, 0.5915, 0.1813], ["O", 0.8463, 0.7518, 0.1445], ["O", 0.4424, 0.146, 0.0596], ["O", 0.3805, 0.4952, 0.848], ["O", 0.5031, 0.4447, 0.283], ["O", 0.534, 0.1588, 0.3417], ["Zr", 0.6985, 0.3112, 0.6745], ["Zr", 0.0191, 0.2308, 0.9348], ["Sr", 0.4101, 0.3324, 0.4902], ["Zr", 0.759, 0.4092, 0.0241], ["O", 0.5161, 0.8354, 0.5824], ["O", 0.8586, 0.6517, 0.6559], ["O", 0.5211, 0.3792, 0.7049], ["O", 0.4275, 0.5824, 0.4852], ["O", 0.0546, 0.4971, 0.5521], ["O", 0.8568, 0.5117, 0.4047], ["Zr", 0.8656, 0.842, 0.9225], ["Zr", 0.1366, 0.7549, 0.7864], ["O", 0.2831, 0.7432, 0.362], ["Zr", 0.6922, 0.6411, 0.808], ["O", 0.5545, 0.0813, 0.5652], ["Zr", 0.4734, 0.9297, 0.0165], ["Zr", 0.6606, 0.988, 0.7099], ["O", 0.9682, 0.8647, 0.743], ["O", 0.8157, 0.7803, 0.388], ["O", 0.3036, 0.9647, 0.0471], ["O", 0.7585, 0.1393, 0.6115]]}, "run_times": ["r²SCAN and HSE06 on the channel's crystal in our DFT code (8 atoms): 8 s on 16 vCPUs (Intel Xeon).", "melt, quench and vibrations of the glass with PET-MAD, 6 runs (99 atoms): 1,407 to 3,397 s each on 4 vCPUs (AMD EPYC).", "r²SCAN relaxation of the glass in our DFT code, 6 runs (99 atoms): 95 to 653 s each on 16 vCPUs (AMD EPYC, Intel Xeon).", "levels of the glass in our DFT code, once with HSE06 and twice with dielectric-dependent PBE0, 6 runs (99 atoms): 239 to 383 s each on 16 vCPUs (AMD EPYC, Intel Xeon).", "melt and quench of the insulator on the channel with PET-MAD, 10 runs (273 atoms): 1,132 to 1,866 s each on 16 vCPUs (AMD EPYC).", "r²SCAN relaxation of the stack in our DFT code, 10 runs (369 atoms): 222 to 398 s each on 16 vCPUs (AMD EPYC, Intel Xeon)."]}